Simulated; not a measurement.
{"material": "amorphous Zn₆₀Sn₃₀In₁₀ oxide", "family": "amorphous oxide semiconductors", "design": {"base": "Zn", "second": "In", "second_percent": 10, "third": "Sn", "third_percent": 30, "fourth": null, "fourth_percent": 0}, "nominal_atomic_percent": {"In": 4.26, "O": 57.45, "Sn": 12.77, "Zn": 25.53}, "method": "One cell of this glass, which learned potentials quenched from the melt and DFT then relaxed. One cell's values scatter about the glass's. Springs kept the hot anions from pairing. So fast a quench leaves more disorder than a real glass has, and the composition may really crystallise or unmix. VASP then calculated the cells in r²SCAN+rVV10 at one k-point, without spin. A cell counts as relaxed if no force is over 0.15 eV/Å. A learned potential proposes how the ions follow a strain or a field, and directions in which it slides are pinned. That can leave one cell's modulus a fifth too high. The moduli are Voigt's averages, an upper bound. Neighbours are counted within 1.32 times the cation's usual distance to its three nearest anions, and their means are over the cations. The mean bond length averages each kind of bond's median. The formation energy is from the elements' crystals and molecules, whose runs had their own cutoff and k-meshes, with no correction. The electrons' responses are plain r²SCAN's. The spectrum is of independent electrons on a finer mesh, with the empty bands raised by HSE06's shift. Tauc's line is fitted where α is 30,000 to 200,000 per cm, and no gap is given where it ends well below the cells' lowest transitions. The index is at 633 nm, from ε∞ in a finite field, with that spectrum's dispersion.", "check_against_measurements": {"summary": "Against measurements on dense films and bulk glasses of oxides and oxynitrides, this method's mean error, and its root-mean-square error in a change, were: density 1% low and 5% (45 cases); Young's modulus 18% low and 21% (29 cases); index 1% high and 3% (34 cases); dielectric constant κ 3% low and 37% (76 cases); Tauc gap 13% low and 23% (31 cases, and 1 with no value). Over amorphous materials of all sorts, they were 1% high and 2% for 50 bond lengths, and 1% high and 13% for 53 coordination numbers. No formation energy or thermal conductivity was compared.", "properties": {"density": {"bar": "met", "least_change_taken_as_resolved": "12%"}, "Young's modulus": {"bar": "missed, with an error in a change of 21% (23% among films), against a bar of 11% and 64% for predicting no change", "least_change_taken_as_resolved": "26%"}, "refractive index": {"bar": "missed, with an error in a change of 4.1% among films, against a bar of 3.5% and 19% for predicting no change", "least_change_taken_as_resolved": "7%"}, "dielectric constant κ": {"bar": "missed, with an error in a change of 37% (45% among films), against a bar of 15% and 90% for predicting no change", "least_change_taken_as_resolved": "57%"}, "mean bond length": {"bar": "missed, with an error in a change of 2.7% among films, against a bar of 2% and 22% for predicting no change", "least_change_taken_as_resolved": "4%"}, "mean coordination number": {"bar": "missed, with an error in a change of 13% (15% among films), against a bar of 10% and 69% for predicting no change", "least_change_taken_as_resolved": "17%"}}}, "atoms_in_the_cell": {"In": 4, "O": 58, "Sn": 13, "Zn": 26}, "density_g_per_cm3": 6.114, "youngs_modulus_gpa": 115.521, "mean_coordination": 4.93, "mean_bond_length_angstrom": 2.037, "formation_energy_ev_per_atom": -1.658, "bulk_modulus_gpa": 121.356, "shear_modulus_gpa": 43.062, "failures": [], "structure_from_the_learned_potential": {"cubic_cell_side_angstrom": 10.806, "positions_angstrom": {"In": [[3.038, 2.972, 8.621], [10.445, 7.543, 6.273], [5.628, 7.493, 5.614], [1.405, 7.67, 8.969]], "O": [[9.988, 3.488, 9.372], [6.908, 5.608, 9.62], [0.889, 9.03, 7.383], [3.078, 4.183, 1.854], [4.044, 5.539, 10.694], [6.021, 9.294, 1.822], [2.074, 5.697, 3.815], [8.472, 4.875, 0.949], [0.893, 2.5, 4.091], [6.015, 3.637, 1.967], [4.42, 9.092, 6.278], [3.657, 8.544, 3.318], [2.866, 0.314, 5.388], [1.565, 7.816, 5.176], [9.154, 3.02, 6.208], [4.454, 3.53, 4.342], [0.994, 6.211, 7.42], [0.491, 6.351, 10.295], [0.494, 4.31, 1.414], [3.14, 10.576, 8.145], [7.554, 2.42, 9.085], [10.761, 7.574, 2.289], [9.782, 0.544, 3.612], [9.783, 6.073, 4.931], [6.12, 7.238, 7.69], [8.263, 4.036, 3.611], [0.401, 1.184, 6.71], [1.804, 4.058, 9.893], [4.179, 5.95, 5.594], [1.403, 9.851, 2.725], [0.871, 9.485, 9.989], [4.456, 4.602, 8.207], [5.772, 0.977, 5.087], [3.457, 7.667, 8.722], [5.9, 10.541, 8.503], [3.632, 9.889, 0.311], [4.068, 1.047, 2.602], [9.659, 0.223, 9.017], [1.597, 1.296, 1.05], [6.949, 8.87, 4.746], [2.588, 7.296, 1.272], [8.192, 0.571, 6.674], [5.269, 6.324, 2.395], [9.828, 2.118, 1.198], [6.645, 3.863, 6.233], [5.447, 7.987, 10.379], [9.027, 9.878, 1.333], [8.679, 8.563, 7.484], [6.966, 1.021, 2.763], [9.705, 8.825, 4.765], [1.467, 1.636, 9.239], [4.697, 2.097, 7.39], [8.706, 7.867, 10.27], [4.371, 2.292, 10.272], [8.07, 7.084, 2.198], [2.607, 3.63, 6.555], [7.019, 6.104, 4.656], [9.028, 5.703, 7.534]], "Sn": [[4.374, 9.402, 9.287], [8.402, 4.797, 5.593], [7.948, 7.015, 8.576], [4.55, 0.256, 6.571], [5.509, 2.188, 3.333], [4.534, 8.042, 1.509], [0.493, 2.673, 10.739], [2.074, 5.432, 0.545], [1.729, 7.66, 3.177], [5.021, 6.266, 9.144], [7.08, 5.343, 2.503], [4.648, 4.071, 6.285], [0.804, 0.032, 8.284]], "Zn": [[2.464, 9.186, 6.131], [3.571, 1.111, 0.754], [7.176, 2.052, 6.167], [9.237, 2.122, 8.065], [8.019, 3.974, 10.083], [8.511, 7.437, 4.036], [9.529, 3.756, 2.197], [0.61, 1.152, 2.719], [10.147, 9.427, 2.945], [10.006, 1.622, 5.174], [2.171, 5.878, 5.837], [10.765, 5.026, 8.559], [8.387, 9.821, 5.661], [1.555, 3.944, 3.116], [3.155, 10.457, 3.551], [5.836, 1.791, 9.093], [9.729, 9.608, 10.389], [7.934, 10.301, 8.262], [6.409, 10.146, 3.486], [3.986, 5.254, 3.403], [9.701, 6.572, 0.928], [1.882, 2.043, 5.701], [7.556, 8.554, 0.998], [8.631, 0.864, 1.967], [4.628, 3.863, 0.655], [1.687, 10.002, 0.817]]}}, "structure_relaxed_by_dft": {"cubic_cell_side_angstrom": 10.794, "positions_angstrom": {"In": [[3.026, 2.988, 8.602], [10.442, 7.533, 6.266], [5.601, 7.49, 5.582], [1.405, 7.658, 8.96]], "O": [[9.964, 3.489, 9.364], [6.896, 5.602, 9.614], [0.879, 9.016, 7.377], [3.082, 4.174, 1.849], [4.031, 5.537, 10.672], [6.022, 9.289, 1.82], [2.073, 5.683, 3.806], [8.461, 4.868, 0.956], [0.889, 2.492, 4.083], [6.009, 3.64, 1.96], [4.412, 9.082, 6.275], [3.671, 8.524, 3.331], [2.866, 0.318, 5.384], [1.561, 7.803, 5.173], [9.158, 3.025, 6.208], [4.461, 3.525, 4.332], [0.993, 6.198, 7.419], [0.487, 6.348, 10.289], [0.49, 4.303, 1.414], [3.129, 10.567, 8.138], [7.543, 2.401, 9.097], [10.753, 7.556, 2.294], [9.765, 0.544, 3.609], [9.771, 6.063, 4.926], [6.11, 7.228, 7.664], [8.25, 4.017, 3.617], [0.401, 1.164, 6.693], [1.793, 4.063, 9.878], [4.171, 5.939, 5.568], [1.407, 9.839, 2.73], [0.882, 9.473, 9.978], [4.438, 4.615, 8.185], [5.768, 0.966, 5.071], [3.454, 7.663, 8.713], [5.886, 10.534, 8.489], [3.631, 9.876, 0.317], [4.062, 1.045, 2.597], [9.659, 0.232, 9.025], [1.594, 1.288, 1.038], [6.938, 8.862, 4.746], [2.591, 7.291, 1.275], [8.179, 0.575, 6.676], [5.268, 6.319, 2.38], [9.81, 2.113, 1.183], [6.642, 3.857, 6.228], [5.451, 7.983, 10.361], [9.032, 9.854, 1.335], [8.67, 8.569, 7.484], [6.96, 1.026, 2.736], [9.694, 8.819, 4.772], [1.464, 1.646, 9.215], [4.681, 2.106, 7.369], [8.7, 7.856, 10.252], [4.354, 2.297, 10.246], [8.065, 7.078, 2.207], [2.591, 3.652, 6.528], [6.999, 6.089, 4.65], [9.017, 5.706, 7.525]], "Sn": [[4.363, 9.398, 9.28], [8.393, 4.792, 5.592], [7.93, 7.013, 8.562], [4.547, 0.257, 6.563], [5.507, 2.186, 3.318], [4.536, 8.037, 1.507], [0.485, 2.669, 10.719], [2.071, 5.426, 0.55], [1.733, 7.646, 3.181], [5.015, 6.267, 9.129], [7.078, 5.338, 2.504], [4.649, 4.069, 6.271], [0.808, 0.03, 8.277]], "Zn": [[2.456, 9.176, 6.127], [3.568, 1.121, 0.752], [7.173, 2.048, 6.137], [9.218, 2.124, 8.053], [8.005, 3.972, 10.076], [8.485, 7.444, 4.044], [9.522, 3.74, 2.208], [0.613, 1.138, 2.713], [10.14, 9.409, 2.957], [9.991, 1.615, 5.168], [2.161, 5.831, 5.841], [10.756, 5.021, 8.562], [8.368, 9.798, 5.683], [1.568, 3.926, 3.112], [3.162, 10.439, 3.557], [5.822, 1.79, 9.076], [9.734, 9.585, 10.379], [7.922, 10.308, 8.28], [6.404, 10.145, 3.486], [3.992, 5.257, 3.408], [9.696, 6.558, 0.934], [1.875, 2.044, 5.694], [7.556, 8.54, 0.996], [8.627, 0.856, 1.954], [4.634, 3.864, 0.64], [1.685, 9.984, 0.822]]}}, "run_times": ["melt and quench on the learned potential PET-MAD-S 1.6 (with VASP's single points, to correct its pressure), 6 runs (99 to 101 atoms): 2,148 to 4,367 s each on 16 vCPUs (AMD EPYC, Intel Xeon).", "r²SCAN+rVV10 relaxation in VASP, 6 runs (99 to 101 atoms): 962 to 5,026 s each on 16 vCPUs (AMD EPYC).", "r²SCAN response to a field in VASP, 4 runs (99 to 101 atoms): 1,872 to 5,067 s each on 16 vCPUs (AMD EPYC, Intel Xeon).", "r²SCAN+rVV10 force constants in VASP, 4 runs (99 to 101 atoms): 1,506 to 2,432 s each on 16 vCPUs (AMD EPYC).", "r²SCAN+rVV10 elastic constants in VASP, 6 runs (99 to 101 atoms): 2,260 to 4,070 s each on 16 vCPUs (AMD EPYC, Intel Xeon).", "HSE06 levels in VASP, 4 runs (99 to 101 atoms): 374 to 615 s each on 16 vCPUs (AMD EPYC).", "r²SCAN optical spectrum in VASP, 4 runs (99 to 101 atoms): 1,167 to 2,412 s each on 16 vCPUs (AMD EPYC, Intel Xeon).", "r²SCAN response to a field in VASP (again, by damped steps, as the Born charges had missed their sum rule) (101 atoms): 3,005 s on 16 vCPUs (Intel Xeon)."]}